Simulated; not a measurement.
{"formula": "MgFeSb6", "space_group": "C2/m", "property": "band gap", "method": {"name": "HSE06, without phonons or spin–orbit coupling", "program": "dft", "known_error": "In our tests HSE06 closed several narrow gaps, of up to 0.3 eV, and an optical one of 0.75 eV. A zero can also be false where the real crystal has a lower symmetry."}, "notes": ["The run keeps the crystal's symmetry, so it could miss a gap that needs orbitals or charges to order.", "The remaining notes are on the crystal's structure and ground state.", "r²SCAN puts the magnetic metals Cr, Fe and Co too low in energy beside many of their compounds, so one that has been made can seem unstable, most of all where that element is among its competing phases.", "r²SCAN+rVV10 can give a metal moments that are too large, or that the real one lacks, and can choose the wrong order."], "values": {"band_gap_eV": 0.0}, "structure": {"cell": {"a": 13.429, "b": 9.551, "c": 9.59, "beta": 133.92}, "sites": [["Mg", "4e", 0.25, 0.25, 0], ["Fe", "4f", 0.25, 0.25, 0.5], ["Sb", "4i", 0.1436, 0, 0.7806], ["Sb", "4i", 0.15, 0, 0.4864], ["Sb", "8j", 0.0201, 0.3481, 0.1704], ["Sb", "8j", 0.1503, 0.3501, 0.6325]], "relaxed_in": "r²SCAN+rVV10", "starting_structure": "a calculated one from the Alexandria database"}, "ground_state": {"method": "r²SCAN+rVV10", "program": "dft", "energy_above_hull_meV_per_atom": 128, "band_gap_eV": 0.0, "band_gap_with_spin_orbit_eV": 0.0, "magnetic_order": "antiferromagnetic"}, "run_times": {"this_property": ["HSE06 single point with band energies (32 atoms, 8 k-points, bands at 10 k-points, spin-polarised): 2.1 min on 32 vCPUs (AMD EPYC).", "HSE06 single point (32 atoms, 8 k-points, spin-polarised): 59 s on 32 vCPUs (AMD EPYC).", "Together these used 99 vCPU-minutes."]}}